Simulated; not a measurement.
{"formula": "ScCuZn2", "space_group": "Cmcm", "property": "plasma frequency and Fermi velocity", "method": {"name": "r²SCAN", "program": "The DFT code and BoltzTraP2 26.3.1", "known_error": "In our tests on 28 metals, its plasma frequencies missed the measured ones by 13% in the median and were mostly too high, most of all in the magnets Fe and FeSn, at 1.7 and 2.6 times the measured."}, "notes": ["BoltzTraP2 interpolated the bands from 1920 irreducible k-points. The sums over the Fermi surface are at 300 K, without spin–orbit coupling. The plasma frequency is Drude's, unscreened. All electrons are taken to have one mean free path λ, which isn't calculated. Correlations that make electrons heavier are left out."], "caution": "The crystal's structure or ground state is in some doubt; see the notes after the results.", "structure": {"cell": {"a": 4.055, "b": 9.101, "c": 6.736}, "sites": [["Sc", "4c", 0, 0.073, 0.25], ["Cu", "4c", 0, 0.7817, 0.25], ["Zn", "8f", 0, 0.3644, 0.0571]], "relaxed_in": "r²SCAN", "starting_structure": "a calculated one from the Alexandria database"}, "values": {"plasma_frequency_eV": 4.62, "rms_fermi_velocity_1e5_m_per_s": 5.08, "resistivity_times_mean_free_path_1e-16_ohm_m2": 12.5, "lowest_plasma_frequency_eV": 3.95, "highest_plasma_frequency_eV": 5.33, "resistivity_times_mean_free_path_along_best_axis_1e-16_ohm_m2": 9.89, "resistivity_times_mean_free_path_along_worst_axis_1e-16_ohm_m2": 16.5}, "ground_state": {"method": "r²SCAN", "program": "dft", "energy_above_hull_meV_per_atom": 17, "magnetic_order": "none"}, "notes_on_the_results": {"notes": ["The plasma frequency is 5.33 eV along c, 4.48 along a and 3.95 along b, with a root mean square of 4.62. On their own k-mesh, these sums have 0.49 states per eV and atom at the Fermi level.", "The resistivity times λ is 9.89 × 10⁻¹⁶ Ω m² along c, 12.8 along a and 16.5 along b, with a harmonic mean of 12.5.", "The remaining notes are on the crystal's structure and ground state.", "Learned potentials relaxed some other structures of this formula and put them higher, and DFT didn't calculate them, so one may still be lower."]}, "run_times": {"this_property": ["r²SCAN single point with band energies (8 atoms, 400 k-points, bands at 120 k-points): 20 s on 4 vCPUs (AMD EPYC).", "r²SCAN single point with band energies, 6 runs (8 atoms, 400 k-points): from 9 s (bands at 283 k-points) to 27 s (bands at 1,920 k-points) on 16 vCPUs (AMD EPYC), summing to 88 s.", "BoltzTraP2, band interpolation and Boltzmann transport, 4 runs (8 atoms, 6 bands): from 6 s (120 irreducible k-points) to 21 s (1,920 irreducible k-points) on 4 vCPUs (Intel Xeon), summing to 41 s.", "Together these used 28 vCPU-minutes."]}}